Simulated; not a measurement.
{"formula": "ZrO2", "space_group": "P2_1/c", "property": "point defect", "of": {"defect": "interstitial Ru"}, "method": {"name": "HSE06 supercell at one k-point, with the atoms relaxed from where r²SCAN left them after a search in PBEsol, and corrected for its size, with r²SCAN's changes of energy in a larger supercell of 144 atoms", "program": "VASP 6.6.1, with our DFT code for the band gap and the permittivities, and pydefect 0.10.1 for the correction", "known_error": "Twelve levels of V to Ni in five semiconductors, none an oxide or halide, lay 0.2 eV too near the valence band on average and up to 0.75; those tests had no larger supercell, no relaxation in the hybrid and no 4d or 5d guest. This method failed a later check on impurities of many sorts, though it would have passed without the cases in Ge. It missed 11 of 52 measured levels, and we allowed at most a fifth. With each missed one put at a band edge, it was off by 17% of the gap on average, and a guess of mid-gap by 24%. That leaves out 54 more, which it hadn't settled or hadn't been run for. Of the 33 in hosts other than Ge it missed 2, and was off by 9%, against that guess's 24%."}, "notes": ["Charges from +4 to −2 were calculated, in a supercell of 72 atoms whose images lie 9.6 Å apart. There, at one mean-value k-point, away from Γ, VASP relaxed 34 defect structures with PBEsol, and then, with r²SCAN, the best at each charge that the defect held. A relaxation stops, often at its first step in the second functional, once it is predicted to gain under 4 meV more in the first or 8 meV in the second, and that gain is counted. One that runs out of steps may have up to 50 meV left. The size correction (after Kumagai and Oba) uses a static permittivity of 17 to 23 by axis.", "Where Ru has a partly filled d or f shell, its levels are less sure, since its starting structures and spins come from semilocal functionals, and a hybrid too can misplace such a shell.", "No charge more positive than +4 was calculated, though it may reach one, so a level may be missing. Each charge's spin was chosen at a k-point that splits degenerate levels, and in PBEsol unless another came close there, so a higher one may be the true one. Only its likeliest places were calculated, so a lower one may have been missed. Only the nearest neighbours are listed, so longer bonds may be left out.", "The remaining notes are on the crystal's structure and ground state.", "The gap in r²SCAN is typically 20 to 30% too narrow, by our tests."], "caution": "Some of these results are doubtful; see the notes after them.", "values": {"host_band_gap_eV": 5.26, "stable_charges": [4, 3, 2, 1, 0, -2], "further_charges_may_be_stable": true, "transition_levels": [{"charges": "+4/+3", "above_valence_band_eV": 1.1, "below_conduction_band_eV": 4.16}, {"charges": "+3/+2", "above_valence_band_eV": 1.78, "below_conduction_band_eV": 3.47}, {"charges": "+2/+1", "above_valence_band_eV": 2.88, "below_conduction_band_eV": 2.38}, {"charges": "+1/0", "above_valence_band_eV": 3.77, "below_conduction_band_eV": 1.49}, {"charges": "0/-2", "above_valence_band_eV": 4.64, "below_conduction_band_eV": 0.61}], "capture_of_a_carrier": {"charge_before": 1, "captures": "hole", "zero_phonon_line_eV": 2.88, "relaxation_energy_eV": 1.57, "mean_phonon_energy_meV": 42, "huang_rhys_factor": null, "classical_barrier_to_nonradiative_capture_eV": 0.27, "emission_peak_if_radiative_eV": 1.31, "emission_width_at_300_K_eV": 0.74}}, "structure": {"cell": {"a": 5.154, "b": 5.225, "c": 5.332, "beta": 99.41}, "sites": [["Zr", "4e", 0.2239, 0.0422, 0.2903], ["O", "4e", 0.0503, 0.7427, 0.5222], ["O", "4e", 0.4313, 0.1674, 0.6551]], "relaxed_in": "r²SCAN", "starting_structure": "a measured one from the Crystallography Open Database"}, "ground_state": {"method": "r²SCAN", "program": "our DFT code", "energy_above_hull_meV_per_atom": 0, "magnetic_order": "none"}, "notes_on_the_results": {"notes": ["VASP then relaxed the perfect cell and seven of the defect's structures in HSE06, on the same lattice. The perfect cell's atoms moved by up to 0.01 Å, which gained 0.03 eV, and the defect's structures were given the same moves beforehand. The valence-band top is the perfect cell's highest level, moved by r²SCAN's step from its k-point to the true top. The gap of 5.26 eV is HSE06's by our DFT code on r²SCAN's structure, plus the 0.05 eV by which relaxing widened it at the cell's k-point.", "With r²SCAN, VASP also relaxed the states that are stable or nearly so in a larger supercell, of 144 atoms whose images lie 12.5 Å apart, and corrected them likewise. That changed their energies by −0.01 eV at +4, −0.05 eV at +3, −0.01 eV at +2, −0.01 eV at +1, −0.01 eV at 0, 0.00 eV at −1 and 0.00 eV at −2. HSE06 wasn't run in that cell, and its energies at those charges are given the same changes.", "As the Fermi level rises through the gap, the defect's charge goes from +4 to +3, then +2, then +1, then 0, then −2. (+4/+3) lies 1.10 eV above the valence-band top and 4.16 eV below the conduction-band bottom. (+3/+2) lies 1.78 eV above the valence-band top and 3.47 eV below the conduction-band bottom. (+2/+1) lies 2.88 eV above the valence-band top and 2.38 eV below the conduction-band bottom. (+1/0) lies 3.77 eV above the valence-band top and 1.49 eV below the conduction-band bottom. (0/−2) lies 4.64 eV above the valence-band top and 0.61 eV below the conduction-band bottom. It takes more than one electron at once (negative U), and there the charge −1 lies 0.14 eV higher.", "Counting from the valence-band top, the study from r²SCAN's energies, in HSE06's gap of 5.21 eV on r²SCAN's structure, has (+4/+3) at 1.28 eV; (+3/+2) at 1.96 eV; (+2/+1) at 2.72 eV; (+1/0) at 3.60 eV; (0/−2) at 4.46 eV.", "At a charge of +2, it has 6 O at 2.03 to 2.13 Å. At a charge of +1, with one unpaired electron and 85% of the atoms' spin on one Ru, it has 4 O at 2.07 Å. At a charge of +3, with one unpaired electron and 81% of the atoms' spin on one Ru, it has 6 O at 1.98 to 2.19 Å. At a charge of 0, it has 4 O at 2.08 to 2.11 Å and 2 Zr at 2.47 to 2.53 Å. At a charge of +4, with two unpaired electrons and 76% of the atoms' spin on one Ru, it has 6 O at 1.89 to 2.12 Å.", "The defect's own relaxation in HSE06 gained 0.03 eV at +4, 0.02 eV at +3, 0.02 eV at +2, 0.01 eV at +1, 0.01 eV at 0, 0.01 eV at −1 and 0.02 eV at −2.", "At a charge of +1 the defect can capture a hole from the valence-band top, which frees 2.88 eV. The atoms then move, by 13.5 amu^½ Å in mass-weighted distance, and give 1.57 eV to phonons, so the emission peaks at 1.31 eV. Of that relaxation, 0.34 eV is the correction for the cell's size, mostly for the ions' polarisation beyond it. The motion and its forces are only those within the cell. By the forces that set off that motion, the phonons' mean energy is 42 meV, and so the Huang–Rhys factor is 38. That makes the band 0.60 eV wide at half its height in the cold, and 0.74 eV at 300 K. The two states' parabolas cross 0.27 eV up, which is the classical barrier to capture without light. Any error in HSE06's gap passes into these energies. Stiff modes rule the phonons' mean energy, and far softer ones the atoms' motion, so that Huang–Rhys factor can't be trusted. This isn't the light of a transition within Ru's own d or f shells, which wasn't calculated. In our one test, HSE06 put the emission of C in GaN 0.6 eV too low.", "HSE06 often makes so wide a gap too narrow, by a few tenths of an eV or, in the widest, by over 2 eV, so levels may lie further from one edge or both than is given, and one just inside the true gap may be missed.", "The functionals r²SCAN, HSE06 and DD-RSH-CAM agree that this defect can turn positive (a donor level) or negative (an acceptor level), and that it is stable at a charge of +4, +3, +2, +1, 0 and −2. A level counts here however deep it is, and needn't dope the crystal. Further charges may be stable in each. Of the levels that can be compared, (+4/+3) differs most: r²SCAN, HSE06 and DD-RSH-CAM put it 25%, 21% and 26% of the way up their gaps, and differ by 5% of the gap. These results aren't independent: each hybrid starts from r²SCAN's structures and spins and tries no other charge, and r²SCAN takes HSE06's band edges.", "Across a series of dopants between the atoms in this crystal, r²SCAN, HSE06 and DD-RSH-CAM mostly agree on the trend of the levels that all three give as values. Among 5 dopants, 18 pairs of those levels have the same charges and lie at least 5% of the gap apart in some functional, and all three put 17 of these pairs in the same order. That leaves out any level that one of them doesn't settle, on which they may agree less. On whether a dopant can turn positive, negative, both or neither anywhere in the gap, they agree for 6 of the 6 whose stable charges all three give."]}, "run_times": {"this_property": ["Our DFT code, r²SCAN single point (12 atoms, 72 k-points): 8 s on 4 vCPUs (AMD EPYC).", "Our DFT code, HSE06 single point with band energies (12 atoms, 40 k-points, bands at 5 k-points): 29 s on 16 vCPUs (AMD EPYC).", "Our DFT code, r²SCAN single point with band energies (12 atoms, 126 k-points, bands at 4 k-points): 7 s on 4 vCPUs (AMD EPYC).", "Our DFT code, r²SCAN DFPT Γ-point phonons, permittivity and Born charges with their ground state (12 atoms, 72 k-points, further k-points of its own for the field's response): 28 s on 16 vCPUs (Intel Xeon).", "pydefect, finite-size charge corrections, 48 runs: 1 to 4 s each on 4 vCPUs (AMD EPYC), summing to 1.8 min.", "Its runs, timed or not, include those on the perfect crystal, and the semilocal search for the defect's structures."]}}